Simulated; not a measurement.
{"formula": "La6Si2Sb", "space_group": "Immm", "property": "magnetic ground state among collinear orders", "method": {"name": "r²SCAN", "program": "dft", "known_error": "On metals with no moment on V to Ni or in an f shell in our tests, it told rightly whether a magnet has a net moment or is an antiferromagnet in 4 of 7, gave moments to 7 of 18 that have no magnetic order, and made weak magnets' moments several times too large. Its competing phases and elements may have used any of our builds. Put on one zero, their energies agreed within 0.13 meV per atom in nine of ten, but about one magnetic run in fifty ended in another state."}, "notes": ["The moments are spins alone, and a site's is that within a sphere whose radius is about 0.4 of its atom's shortest bond.", "A label such as La1 counts that element's sites, in the structure's order.", "The values with spin–orbit coupling rest on a further run, with no atom moved and the spins started along c. All the others leave it out.", "The polarisation is averaged over about 0.1 eV."], "caution": "Some of these results are doubtful; see the notes after them.", "structure": {"cell": {"a": 9.828, "b": 10.243, "c": 11.023}, "sites": [["La", "8l", 0, 0.293, 0.2382], ["La", "8m", 0.2095, 0, 0.1823], ["La", "8n", 0.2772, 0.3073, 0], ["Si", "4g", 0, 0.118, 0], ["Si", "4i", 0, 0, 0.3907], ["Sb", "2b", 0, 0.5, 0.5], ["Sb", "2d", 0.5, 0, 0.5]], "relaxed_in": "r²SCAN", "starting_structure": "a calculated one from the Alexandria database"}, "values": {"magnetic_order": "ferromagnetic", "kind_of_order_is_decided_in_this_method": false, "net_moment_μB_per_formula_unit": 2.42, "magnetisation_T": 0.1, "site_moments_μB": {"La1": 0.22, "La2": 0.12, "La3": 0.19, "Sb1": -0.07}, "spin_polarisation_at_fermi_level_percent": 26, "with_spin_orbit": {"sizes_of_spin_moments_μB": {"La": 0.17}, "net_spin_moment_μB_per_formula_unit": 2.28}, "without_it_on_the_same_k_points": {"sizes_of_spin_moments_μB": {"La": 0.17}, "net_spin_moment_μB_per_formula_unit": 2.28}, "list_of_orders": [{"order": "parallel spins", "energy_meV_per_magnetic_atom": 0}, {"order": "spins opposed in half of the La1–La3 pairs at 3.79 Å, none of the La1–La1 pairs at 4.24 Å, half at 5.00 Å and all at 5.25 Å", "energy_meV_per_magnetic_atom": 2.8}, {"order": "spins opposed in all of the La1–La3 pairs at 3.79 Å, none of the La1–La1 pairs at 4.24 Å, all at 5.00 Å and none at 5.25 Å (0.3 μB on only half of the La)", "energy_meV_per_magnetic_atom": 4.3}]}, "ground_state": {"method": "r²SCAN", "program": "dft", "energy_above_hull_meV_per_atom": 51}, "notes_on_the_results": {"notes": ["By their coarse meshes of k-points, the list's energies can be several meV off.", "The magnetic order is undecided, since the lowest states are too close to rank with confidence. One of them has opposed spins and no net moment, and the values are for another. DFT often gives a metal weak moments that the real one lacks, so this one's may not be real.", "This is the lowest state found from 25 collinear starts. The list's distances and energies, per La, are from rougher runs with fewer k-points, on the structure relaxed from parallel spins. With the two compared states relaxed and with the full k-points, the best other state lies 1.6 meV per La higher. The list leaves out further states, from +7.5 up."]}}